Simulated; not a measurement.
{"formula": "HfPd4Zn2Ga", "space_group": "P4/mmm", "property": "orbital make-up of the electronic states", "method": {"name": "r²SCAN, with Löwdin's projections of the states", "program": "our DFT code", "known_error": "In our tests on 61 crystals, our DFT code and VASP agreed within 0.05 eV on a centre and 1 point on a share nine times in ten, but another choice of orbitals often changes a share by 10 to 60% of itself, and typically moves a centre by 0.1 eV, or by 0.3 for an early metal's d and 0.7 for a metal's p."}, "notes": ["Our DFT code projects the states on free atoms' orbitals, made orthogonal by Löwdin's method, and our own script averages over energy, so counts and shares are approximate.", "A shell's centre is the mean energy of the middle 80% of its filled states, over all its element's atoms, and its marks are the means around their 10% and 90% points. Its count includes its share of the bonds, so a formally empty shell has one too.", "In our tests against measurement (in arXiv:1505.05245 and arXiv:2007.11150), r²SCAN put the d states of Zn and Cd 1.6 to 3.2 eV too high.", "Energies are from the Fermi level, and states are counted down to −12 eV, or −17 for Hf 5d, Zn 3d, Ga 4s and Ga 4p. A shell may have gaps between its marks, so its centre is a mean and needn't be a level. Weight in a distant band can pull a mark far out, and the centre too.", "Densities of states are of both spins, and are converged to about 5%, except beside narrow peaks and in dips. Those at the Fermi level are averaged over about 0.1 eV, so beside a steep edge they take in its tail.", "The rest of the states lies in shells that aren't named, such as most elements' outer s, or in no orbital, as between the atoms. Most metals' empty p shells aren't projected on, so their neighbours' counts and shares take in part of that weight.", "These states are calculated without spin–orbit coupling, which would split Hf 5d."], "values": {"filled_shells": {"Hf 5d": {"electrons_per_atom": 2.9, "centre_eV": -3.35, "lower_mark_eV": -6.3, "upper_mark_eV": -0.4}, "Pd 4d": {"electrons_per_atom": 9.3, "centre_eV": -3.8, "lower_mark_eV": -5.6, "upper_mark_eV": -2.4}, "Zn 3d": {"electrons_per_atom": 10.0, "centre_eV": -7.63, "lower_mark_eV": -7.9, "upper_mark_eV": -6.9}, "Ga 4s": {"electrons_per_atom": 1.2, "centre_eV": -7.49, "lower_mark_eV": -9.3, "upper_mark_eV": -2.5}, "Ga 4p": {"electrons_per_atom": 2.6, "centre_eV": -3.82, "lower_mark_eV": -7.2, "upper_mark_eV": -0.7}}, "states_at_the_fermi_level_per_eV_per_atom": 0.45, "mean_states_per_eV_per_atom_in_ranges_from_the_fermi_level": {"−1.5 to 0 eV": 0.36, "−0.3 to 0 eV": 0.42, "0 to 0.3 eV": 0.42, "0 to 1.5 eV": 0.41}, "shares_at_the_fermi_level_percent": {"Hf 5d": 29, "Pd 4d": 25, "Ga 4p": 10, "Ga 4s": 3, "Zn 3d": 1, "the rest": 33}, "states_at_the_fermi_level_per_eV_per_atom_of_its_element": {"Hf 5d": 1.03, "Pd 4d": 0.22, "Zn 3d": 0.01, "Ga 4s": 0.097, "Ga 4p": 0.37}}, "structure": {"cell": {"a": 4.465, "c": 6.065}, "sites": [["Hf", "1a", 0, 0, 0], ["Pd", "4i", 0, 0.5, 0.2627], ["Zn", "1b", 0, 0, 0.5], ["Zn", "1c", 0.5, 0.5, 0], ["Ga", "1d", 0.5, 0.5, 0.5]], "relaxed_in": "r²SCAN", "starting_structure": "a calculated one from the Open Quantum Materials Database"}, "ground_state": {"method": "r²SCAN", "program": "our DFT code", "energy_above_hull_meV_per_atom": 65, "magnetic_order": "none"}, "notes_on_the_results": {"notes": ["Within 1.5 eV of the Fermi level the density of states, per eV and atom and averaged over about 0.1 eV, is highest (0.53) at +1.40 eV. Within 1.5 eV of the Fermi level it is lowest (0.16) at the lower end of that range."]}, "run_times": {"this_property": ["Our DFT code, r²SCAN single point with density of states (8 atoms, 384 k-points, 2,475-point k-mesh for the density of states): 15 s on 16 vCPUs (AMD EPYC)."]}}